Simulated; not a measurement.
{"formula": "Cu3AsSeS3", "space_group": "Cm", "property": "Bader charges", "method": {"name": "r²SCAN, with Bader's analysis of the density", "program": "our DFT code", "known_error": "In our tests on over 100 crystals, our DFT code's and VASP's mean charges of an element differed by 0.01 e in the median, and by about 0.3 e at most, in perchlorates, where our DFT code's match a calculation with all the electrons."}, "notes": ["A Bader charge is not an oxidation state: in a salt it's usually smaller, and in an alloy it also counts how the atoms share the space.", "Our own script averages the atoms' charges, and gives any maximum of the density on a bond between two like atoms of a non-metal or metalloid to those atoms.", "Electrons between the atoms, as in an electride, count as an atom's unless the density has a maximum there.", "The remaining notes are on the crystal's structure and ground state.", "r²SCAN puts Cu's and Ag's filled d levels too high, so such a compound's gap is typically 0.6 to 1.1 eV too narrow, and can close."], "structure": {"cell": {"a": 7.575, "b": 7.509, "c": 6.509, "beta": 125.25}, "sites": [["Cu", "2a", 0, 0, 0], ["Cu", "4b", 0.0046, 0.2646, 0.5262], ["As", "2a", 0.4894, 0, 0.0105], ["Se", "2a", 0.8767, 0, 0.2711], ["S", "2a", 0.3696, 0, 0.26], ["S", "4b", 0.3698, 0.2468, 0.7586]], "relaxed_in": "r²SCAN", "starting_structure": "a calculated one from the Open Quantum Materials Database"}, "values": {"mean_charges_e": {"Cu": 0.54, "As": 0.88, "Se": -0.47, "S": -0.68}, "mean_basin_volumes_Å3": {"Cu": 13.7, "As": 16.8, "Se": 25.8, "S": 22.5}}, "ground_state": {"method": "r²SCAN", "program": "our DFT code", "energy_above_hull_meV_per_atom": 33, "magnetic_order": "none"}, "run_times": {"this_property": ["Our DFT code, r²SCAN single point with Bader charges (8 atoms, 600 k-points): 17 s on 16 vCPUs (AMD EPYC)."]}}